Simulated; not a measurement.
{"formula": "ScTi3Pd12", "space_group": "P4/mmm", "property": "electric field gradients and quadrupole couplings", "method": {"name": "r²SCAN", "program": "our DFT code", "known_error": "In our tests on 74 crystals, 83 quadrupole couplings of various elements lay typically 10% from the measured ones, and within 25% four times in five, though small ones can be far off."}, "notes": ["The gradients are for atoms at rest. Vzz is the tensor's principal value of largest size. A coupling is the size of eQVzz/h, for the isotope's tabulated quadrupole moment Q (Stone, IAEA, INDC(NDS)-0833, 2021). A site's number counts its element's sites in the structure's order."], "caution": "Some of these results are doubtful; see the notes after them.", "structure": {"cell": {"a": 3.912, "c": 15.647}, "sites": [["Sc", "1a", 0, 0, 0], ["Ti", "1b", 0, 0, 0.5], ["Ti", "2g", 0, 0, 0.2493], ["Pd", "1c", 0.5, 0.5, 0], ["Pd", "1d", 0.5, 0.5, 0.5], ["Pd", "2h", 0.5, 0.5, 0.2538], ["Pd", "4i", 0, 0.5, 0.1309], ["Pd", "4i", 0, 0.5, 0.3769]], "relaxed_in": "r²SCAN", "starting_structure": "a calculated one from the Alexandria database"}, "values": {"sites": {"Sc": {"Vzz_1e21_V_per_m2": 0.34, "asymmetry": 0.0, "Vzz_axis": "along c", "isotope": "45Sc", "quadrupole_coupling_size_MHz": 1.79, "highest_NQR_line_MHz": 0.383}, "Ti1": {"Vzz_1e21_V_per_m2": null}, "Ti2": {"Vzz_1e21_V_per_m2": null}, "Pd1": {"Vzz_1e21_V_per_m2": -9.26, "asymmetry": 0.0, "isotope": "105Pd", "quadrupole_coupling_size_MHz": 148, "highest_NQR_line_MHz": 44.3}, "Pd2": {"Vzz_1e21_V_per_m2": -8.05, "asymmetry": 0.0, "isotope": "105Pd", "quadrupole_coupling_size_MHz": 128, "highest_NQR_line_MHz": 38.5}, "Pd3": {"Vzz_1e21_V_per_m2": -8.21, "asymmetry": 0.0, "isotope": "105Pd", "quadrupole_coupling_size_MHz": 131, "highest_NQR_line_MHz": 39.3}, "Pd4": {"Vzz_1e21_V_per_m2": -8.83, "asymmetry": 0.02, "isotope": "105Pd", "quadrupole_coupling_size_MHz": 141, "highest_NQR_line_MHz": 42.3}, "Pd5": {"Vzz_1e21_V_per_m2": -7.86, "asymmetry": 0.1, "isotope": "105Pd", "quadrupole_coupling_size_MHz": 125, "highest_NQR_line_MHz": 37.6}}}, "ground_state": {"method": "r²SCAN", "program": "our DFT code", "energy_above_hull_meV_per_atom": 0, "magnetic_order": "none"}, "notes_on_the_results": {"notes": ["In 10²¹ V/m², Vzz comes out as −0.14 (asymmetry 0.00) at Ti1 and −0.19 (asymmetry 0.00) at Ti2. That isn't given as a value, since it changes much with the k-points.", "At Sc, a coarser mesh of k-points changes the gradient by 6%.", "The gradient at Pd1, Pd2, Pd3, Pd4 and Pd5 is what is left of large parts that cancel. In our repeats of gradients over 0.3 × 10²¹ V/m² that passed our other checks, our DFT code's and VASP's sizes differed by over a quarter at 3 of 36 sites of Pd and 12 of 55 of Pt.", "At Pd1, Pd2, Pd3, Pd4 and Pd5, a coarser mesh of k-points may change the gradient by up to a quarter, or by 0.04 × 10²¹ V/m² where it is small."]}, "run_times": {"this_property": ["Our DFT code, r²SCAN single point with electric field gradients (16 atoms, 768 k-points): 21 s on 16 vCPUs (Intel Xeon).", "Our DFT code, r²SCAN single point with electric field gradients (16 atoms, 392 k-points): 93 s on 4 vCPUs (Intel Xeon).", "Together these used 12 vCPU-minutes."]}}